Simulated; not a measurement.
{"formula": "Ba2Mg12In5", "space_group": "R-3m", "property": "plasma frequency and Fermi velocity", "method": {"name": "r²SCAN", "program": "The DFT code and BoltzTraP2 26.3.1", "known_error": "In our tests on 28 metals, its plasma frequencies missed the measured ones by 13% in the median and were mostly too high, most of all in the magnets Fe and FeSn, at 1.7 and 2.6 times the measured."}, "notes": ["BoltzTraP2 interpolated the bands from 2891 irreducible k-points. The sums over the Fermi surface are at 300 K, without spin–orbit coupling. The plasma frequency is Drude's, unscreened. All electrons are taken to have one mean free path λ, which isn't calculated. Correlations that make electrons heavier are left out."], "structure": {"cell": {"a": 10.608, "c": 15.278}, "sites": [["Ba", "6c", 0, 0, 0.3293], ["Mg", "18f", 0.2969, 0, 0], ["Mg", "18h", 0.1656, 0.8344, 0.489], ["In", "6c", 0, 0, 0.0955], ["In", "9d", 0.5, 0, 0.5]], "relaxed_in": "r²SCAN", "starting_structure": "a calculated one from the Alexandria database"}, "values": {"plasma_frequency_eV": 3.41, "rms_fermi_velocity_1e5_m_per_s": 6.04, "resistivity_times_mean_free_path_1e-16_ohm_m2": 27.3, "lowest_plasma_frequency_eV": 3.09, "highest_plasma_frequency_eV": 3.56, "resistivity_times_mean_free_path_along_best_axis_1e-16_ohm_m2": 25.1, "resistivity_times_mean_free_path_along_worst_axis_1e-16_ohm_m2": 32.9}, "ground_state": {"method": "r²SCAN", "program": "dft", "energy_above_hull_meV_per_atom": 56, "magnetic_order": "none"}, "notes_on_the_results": {"notes": ["The plasma frequency is 3.56 eV in the ab plane and 3.09 along c, with a root mean square of 3.41. On their own k-mesh, these sums have 0.32 states per eV and atom at the Fermi level.", "The resistivity times λ is 25.1 × 10⁻¹⁶ Ω m² in the ab plane and 32.9 along c, with a harmonic mean of 27.3."]}, "run_times": {"this_property": ["r²SCAN single point with band energies, 12 runs (19 atoms, 108 k-points): from 8 s (bands at 26 k-points) to 2.9 min (bands at 1,445 k-points) on 16 vCPUs, summing to 12 min.", "BoltzTraP2, band interpolation and Boltzmann transport, 6 runs (19 atoms): from 4 s (8 bands, 26 irreducible k-points) to 91 s (9 bands, 2,891 irreducible k-points) on 4 vCPUs (AMD EPYC), summing to 2.0 min.", "Together these used 3.3 vCPU-hours."]}}